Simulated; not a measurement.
{"formula": "SrCaMgSbP", "space_group": "Cmc2_1", "property": "phonon spectrum", "method": {"name": "harmonic phonons by finite displacements in r²SCAN+rVV10", "program": "The DFT code for the forces and phonopy 4.13 for the interpolation, with our own scripts for the force constants and sums", "known_error": "In our tests of r²SCAN on insulators without moments, the highest optical frequency at Γ, without any longitudinal shift, was typically 1.3% from the measured one (91 crystals) and the entropy at 298 K 1.2% (62), with nine in ten within about 6 and 4%, but one soft polar mode was 30% too low."}, "notes": ["The force constants are from frozen waves at 6 distinct wavevectors, on a superlattice that is at least 8 Å across.", "The LO–TO splitting is from Born charges and ε∞ found by perturbation theory with r²SCAN.", "The optical frequencies at Γ are without the shift of the longitudinal modes.", "On a superlattice under 10 Å across the displacements may be off by 5% or more, since it has few of the long waves on which they rest.", "The sums over the modes are given whether or not the crystal survives to each temperature, and leave out anharmonicity and thermal expansion.", "An instability between the calculated wavevectors could be missed, as could a weak one to a uniform strain.", "The Debye temperature is that of a Debye spectrum with the same mean frequency, and can lie far from the usual one, which rests on the sound waves.", "The dispersion's lines are in the reciprocal axes of the conventional cell, and run from Γ up to the wave that doubles the primitive cell. A point with * is interpolated, which is least sure for the lowest branches, and can make a real mode imaginary. At ζ = 0 the longitudinal modes have their shift for that direction. On a superlattice under 10 Å across, a low mode with * can be off by half or more, as one was in our test of HfVGe.", "Wavevectors q are in the reciprocal axes of the conventional cell. After ≡ comes the shortest equivalent one.", "The values leave out spin–orbit coupling.", "The remaining notes are on the crystal's structure and ground state.", "The gap in r²SCAN+rVV10 is typically 20 to 30% too narrow, by our tests."], "values": {"has_imaginary_modes": false, "highest_frequency_cm-1": 346, "optical_frequencies_at_gamma_cm-1": [56, 85, 96, 99, 101, 111, 113, 113, 127, 141, 148, 155, 165, 168, 174, 177, 184, 194, 200, 213, 238, 247, 258, 282, 302, 312, 312], "highest_longitudinal_frequency_at_gamma_cm-1": 346, "frequencies_at_zone_boundary_cm-1": {"q = (1, 0, 0) ≡ (0, 1, 0)": [40, 55, 55, 69, 72, 94, 96, 99, 105, 107, 117, 123, 143, 146, 161, 163, 168, 174, 176, 192, 193, 201, 217, 247, 247, 255, 302, 312, 312, 312], "q = (0, 0, 1/2)": [40, 40, 62, 62, 72, 72, 100, 100, 104, 104, 125, 125, 148, 148, 148, 148, 172, 172, 185, 185, 199, 199, 230, 230, 272, 272, 298, 298, 312, 312], "q = (1, 0, 1/2) ≡ (0, 1, 1/2)": [50, 50, 75, 75, 87, 87, 92, 92, 97, 97, 120, 120, 151, 151, 155, 155, 168, 168, 184, 184, 198, 198, 230, 230, 255, 255, 310, 310, 312, 312], "q = (1/2, 1/2, 1/2)": [57, 57, 84, 84, 98, 98, 103, 103, 111, 111, 121, 121, 143, 143, 169, 169, 171, 171, 196, 196, 222, 222, 241, 241, 248, 248, 298, 298, 302, 302], "q = (1/2, 1/2, 0)": [73, 77, 85, 90, 92, 100, 105, 108, 109, 117, 121, 125, 132, 142, 159, 161, 178, 180, 184, 201, 217, 230, 233, 237, 237, 248, 289, 297, 303, 318]}, "dispersion_cm-1": {"(ζ, 0, 0)": {"ζ = 0": [0, 0, 0, 56, 85, 96, 101, 103, 111, 113, 113, 127, 141, 149, 155, 165, 168, 174, 177, 184, 200, 213, 216, 238, 247, 258, 282, 302, 312, 346], "ζ = 1/2*": [74, 76, 86, 90, 91, 100, 107, 107, 109, 117, 121, 126, 133, 141, 159, 161, 177, 180, 185, 201, 217, 230, 234, 236, 238, 248, 289, 294, 308, 316], "ζ = 1": [40, 55, 55, 69, 72, 94, 96, 99, 105, 107, 117, 123, 143, 146, 161, 163, 168, 174, 176, 192, 193, 201, 217, 247, 247, 255, 302, 312, 312, 312]}, "(0, ζ, 0)": {"ζ = 0": [0, 0, 0, 56, 85, 96, 99, 101, 111, 113, 113, 141, 143, 148, 155, 166, 168, 174, 177, 184, 194, 210, 213, 238, 257, 259, 302, 308, 312, 312], "ζ = 1/2*": [24, 32, 42, 66, 82, 84, 95, 105, 109, 110, 119, 130, 144, 147, 159, 163, 168, 174, 176, 188, 193, 205, 216, 241, 253, 257, 302, 310, 312, 312], "ζ = 1": [40, 55, 55, 69, 72, 94, 96, 99, 105, 107, 117, 123, 143, 146, 161, 163, 168, 174, 176, 192, 193, 201, 217, 247, 247, 255, 302, 312, 312, 312]}, "(0, 0, ζ)": {"ζ = 0": [0, 0, 0, 60, 85, 96, 99, 102, 111, 113, 113, 127, 141, 148, 155, 165, 168, 177, 179, 191, 194, 200, 215, 247, 258, 280, 282, 303, 312, 312], "ζ = 1/4*": [24, 34, 40, 58, 80, 85, 95, 100, 109, 112, 119, 129, 142, 148, 150, 161, 171, 175, 176, 191, 194, 201, 220, 240, 264, 278, 288, 302, 312, 312], "ζ = 1/2": [40, 40, 62, 62, 72, 72, 100, 100, 104, 104, 125, 125, 148, 148, 148, 148, 172, 172, 185, 185, 199, 199, 230, 230, 272, 272, 298, 298, 312, 312]}}, "density_of_states": {"bin_width_cm-1": 20, "percent_of_modes": [0, 1, 4, 7, 9, 14, 7, 5, 12, 8, 4, 7, 7, 1, 5, 6, 2, 0]}, "mean_frequency_cm-1": 168, "mean_frequency_by_element_cm-1": {"Sr": 106, "Ca": 170, "Mg": 236, "Sb": 107, "P": 222}, "debye_temperature_of_the_mean_frequency_K": 323, "widest_gap_cm-1": 0, "zero_point_energy_meV_per_atom": 31.3, "vibrational_free_energy_meV_per_atom": {"50 K": 31, "100 K": 27, "200 K": 7, "298 K": -23, "600 K": -158, "1000 K": -397}, "vibrational_entropy_J_per_K_mol_atoms": {"50 K": 3.7, "100 K": 11.7, "200 K": 24.9, "298 K": 33.9, "600 K": 50.8, "1000 K": 63.4}, "isochoric_heat_capacity_J_per_K_mol_atoms": {"50 K": 7.4, "100 K": 15.7, "200 K": 21.7, "298 K": 23.4, "600 K": 24.5, "1000 K": 24.8}, "isochoric_specific_heat_at_298_K_J_per_g_K": 0.384, "mean_on_site_force_constant_N_per_m": {"Sr": 67, "Ca": 75, "Mg": 86, "Sb": 93, "P": 98}, "rms_displacement_along_one_axis_at_298_K_Å": {"Sr": 0.11, "Ca": 0.104, "Mg": 0.101, "Sb": 0.093, "P": 0.1}, "rms_displacement_along_one_axis_at_0_K_Å": {"Sr": 0.046, "Ca": 0.053, "Mg": 0.058, "Sb": 0.039, "P": 0.054}, "rms_displacement_by_axis_at_298_K_Å": {"Sr": {"a": 0.098, "b": 0.105, "c": 0.124}, "Ca": {"a": 0.096, "b": 0.118, "c": 0.096}, "Mg": {"a": 0.095, "b": 0.098, "c": 0.108}, "Sb": {"a": 0.09, "b": 0.096, "c": 0.094}, "P": {"a": 0.084, "b": 0.099, "c": 0.114}}}, "structure": {"cell": {"a": 4.42, "b": 16.774, "c": 7.64}, "sites": [["Sr", "4a", 0, 0.2158, 0], ["Ca", "4a", 0, 0.0372, 0.3718], ["Mg", "4a", 0, 0.4034, 0.2028], ["Sb", "4a", 0, 0.4323, 0.5782], ["P", "4a", 0, 0.1656, 0.6154]], "relaxed_in": "r²SCAN+rVV10", "starting_structure": "a calculated one from the Open Quantum Materials Database"}, "ground_state": {"method": "r²SCAN+rVV10", "program": "dft", "energy_above_hull_meV_per_atom": 15, "magnetic_order": "none"}, "notes_on_the_results": {"notes": ["The zone's boundary is listed only where a wave doubles the cell. The softest mode there has 62% of its kinetic energy on Sb and 17% on Ca, and moves the atoms mostly along c. Sb moves furthest.", "The spectrum has no gap wider than 6 cm⁻¹."]}, "run_times": {"this_property": ["r²SCAN+rVV10 single point (10 atoms, 80 k-points): 26 s on 4 vCPUs (AMD EPYC).", "r²SCAN+rVV10 single point, 80 runs: from 7 s (10 atoms, 80 k-points) to 23 s (20 atoms, 40 k-points) on 16 vCPUs (AMD EPYC), summing to 21 min.", "r²SCAN DFPT permittivity and Born charges with their ground state (10 atoms, 80 k-points, further k-points of its own for the field's response): 38 s on 16 vCPUs (AMD EPYC).", "phonopy, phonon spectrum and thermal properties from given force constants (10 atoms): 2 s on 4 vCPUs (AMD EPYC).", "phonopy, phonon density of states from given force constants (10 atoms): 2 s on 4 vCPUs (AMD EPYC).", "phonopy, phonon dispersion from given force constants (10 atoms): 2 s on 4 vCPUs (AMD EPYC).", "Together these used 5.7 vCPU-hours."]}}